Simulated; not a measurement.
{"step": "MoOCl4* + H* → MoOCl3* + HCl*", "covered_by": "H*, 9 in the cell, or 7.3 a nm²", "face": "tetragonal MoSi₂(112)", "about": "Part of a network of reactions for the thermal atomic layer deposition of MoSi2 on itself. The slab was cut from the crystal at rev-vdW-DF2's lattice (a = 3.215, c = 7.867 Å), and is 8.3 Å thick, with its lowest 57% of atoms held and Si outermost. In rev-vdW-DF2 it had the lowest surface energy of 19 endings of 9 low-index faces that aren't polar, each in its smallest cell, at chemical potentials midway between those of the film's equilibria with its two neighbouring solids. In rev-vdW-DF2's tests of this slab with Cl, CO and an adatom, a finer k-mesh than the energies' moved an energy of adsorption by up to 0.02 eV (1.8%), a wider cell (where the site was the same) by 0.03 eV (2.3%), and more held layers by 0.09 eV (7.4%), where the percentages are of those energies' mean size. Its outer atoms shift off their symmetric places, in patterns that lie within 0.02 eV a cell of one another. The film is taken to be this form of the crystal, though it may grow in another, or be amorphous.", "method": "Plane-wave PAW DFT in our DFT code. rev-vdW-DF2 made the structures and vibrations, from starts that learned potentials proposed, and r²SCAN+rVV10, optB88-vdW and RPBE are single points on those structures. optB88-vdW is close kin to rev-vdW-DF2, so their agreement shows little. RPBE has no dispersion, so it binds large fragments too weakly, to the slab and to each other. A star marks what is adsorbed. Energies are electronic, with no zero-point energy unless they say so. PET-MAD ran with D3 dispersion. The slab is Mo24Si60, with its lowest 48 atoms held, in a cell of 1.24 nm² by 25 Å, with a dipole correction. Its k-mesh is 2×2 shifted for structures and 3×3 for energies, which are extrapolated from a Gaussian smearing of 0.2 eV. Each energy had a search for lower electronic states. rev-vdW-DF2's also tested for a magnet, and the other methods have spin only where it found one. In a bond or a structure the slab's atoms are marked (s) and the layer's (l), and z is from the slab's highest atom under the layer alone. Atoms count as bonded within 1.22 times the sum of their covalent radii plus 0.1 Å, and hollows of different stacking aren't told apart. Wavenumbers are with the slab held still, so by the reduced mass the stretch of a bond to one of its atoms is too low, by up to about half where that atom is much the lighter. The layer is held still too, so the stretch of a heavy atom's bond to one of its light atoms can be several times too low. The layer's copies are spectators, and whatever the equation names is added to them. Every structure has that same count, which stay whole on the slab but are arranged anew, and its energy is taken against the layer alone, as its own search arranged it, which needn't be the lowest way. What is added can squeeze the spectators into the rest of a small cell, which can cost more than on a wide face at this coverage. Only a metal atom that is added, bare or in a complex, may bond to spectators, and not if one of its ligands is their like. Any other bond to one counts as another species, and so as another step. Whether such a layer would form, or last at a process's temperature, isn't tested here. Each reactant and product is at its lowest found, in a cell of its own with the whole layer. But MoOCl4* was sought by landing the free molecule, so a lower form may lie behind a barrier. A path may pass through such a form, and the values still count from the given one.", "the_layer_alone_in_rev-vdW-DF2": {"copies_by_their_bonds": {"H to 1 Si": 6, "H to 1 Mo and 1 Si": 3}}, "search": "The learned potential PET-MAD began 18 scans and 40 guesses with the bonds half made, tried tops in 112 further arrangements of the spectators, and refined the lowest. DFT tried 1 of its lowest paths, and a lower one may exist. Moves between sites, of the spectators too, are taken to be faster than the step.", "known_errors": ["Against 15 barriers of small molecules on Ru, Rh, Ir and NiAl, derived from measurements (three are those of functionals that match molecular beams, one of them RPBE), the mean absolute error was 0.41 eV (46% of the mean size) in rev-vdW-DF2, 0.50 (55%) in r²SCAN+rVV10, 0.35 (39%) in optB88-vdW and 0.16 (18%) in RPBE. On average rev-vdW-DF2 put the 7 from the gas 0.56 eV (77%) too low, the 5 splittings on the surface 0.29 eV (31%) too low and the 3 recombinations 0.28 eV (22%) too high. In rev-vdW-DF2, 29 differences between them of over 0.2 eV (0.87 on average) were 58% off, and 86% had the right sign. So rev-vdW-DF2 missed our pass mark (0.2 eV and 25%, with differences under 50% off and 85% right in sign). RPBE met it. Trends between faces are barely tested. No measured case had a halogen, a precursor or a large ligand, or was on Mo or a silicide.", "In all 26 whole reactions that were checked against tabulated enthalpies (of metal halides, carbonyls and RuO₄), all four methods put the way from the gaseous precursor to the film too far uphill, by a mean 1.6 to 1.9 eV a molecule (47% to 57% of the mean size). Their spread doesn't show this error, and how it's shared among the steps is unknown.", "That check is of clean faces. Among spectators only two values were checked, water's binding among O on Ru and CO's barrier to burning among O on Rh (with 0.44 of a layer, against the measured 0.5), and the mean absolute error was 0.18 eV (20% of the mean size) in rev-vdW-DF2, 0.33 (37%) in r²SCAN+rVV10, 0.18 (21%) in optB88-vdW and 0.27 (30%) in RPBE. These are too few for a pass.", "A lower arrangement may exist. A fragment that is no step's reactant has seldom had such a start.", "Of 161 random states and tops on covered faces, a search twice as long from another seed found one lower by over 0.1 eV for 29 (18%), by 1.12 eV at most, and only a higher one for 25. It found one for 1 of the 2 that had none.", "In 14 random cases with no spin in the narrower cells, VASP's r²SCAN+rVV10 gave the saddles' heights over their two ends within 0.008 eV of this program's on average (1.0% of their mean size), and 0.04 eV at worst."], "outcome": "The top is a saddle that was converged on DFT's forces, with a negative curvature along its mode. DFT relaxations from its two sides gave the structures before and after it. Those could stop at 0.05 eV/Å, so either may be a shelf and no true minimum. It's the highest point of a path of several stages, not all of which DFT followed.", "top_above_the_reactants_eV": {"covered": {"rev-vdW-DF2": 2.0, "r²SCAN+rVV10": 2.06, "optB88-vdW": 1.95, "RPBE": 2.06, "range": "0.11 eV, 5% of their mean size (0.11 eV without RPBE)"}, "clean": {"r²SCAN+rVV10": 2.22, "optB88-vdW": 2.13, "RPBE": 2.04}}, "rates": {"about": "By transition-state theory, at kT/h over the highest in free energy of the top and the two sides, with no tunnelling, diffusion or count of equivalent paths. Where two fragments meet, a constant is per site, and is to be multiplied by both coverages. The adsorbate's atoms vibrate harmonically on a rigid slab, with imaginary modes and those under 50 cm⁻¹ raised to that, which understates the entropy of what is loosely bound. They leave out the layer's own vibrations and the entropy of its arrangements. The products apart have no energy here, so no rise to them is counted.", "°C": [200, 300, 400], "forward": {"rev-vdW-DF2_zero_point_change_to_the_top_eV": -0.03, "rev-vdW-DF2_prefactor_over_the_top_at_300_°C_per_s": "7.4e+12", "log10_rate_constant_per_s": {"rev-vdW-DF2": [-8.2, -4.5, -1.8], "r²SCAN+rVV10": [-8.7, -4.9, -2.2], "optB88-vdW": [-7.6, -4.0, -1.5], "RPBE": [-8.8, -5.0, -2.3], "range": [1.2, 1.0, 0.8], "range_without_RPBE": [1.1, 0.9, 0.7]}}}, "in_rev-vdW-DF2": {"apart": {"MoOCl4*": "Mo to 1 Mo and 1 Si; Cl to 1 Si; O to 1 Si", "H*": "H to 1 Si"}, "along_the_path": {"before": {"eV_against_the_top_on_the_structures_mesh": -0.11, "parting_Mo1–Cl4_Å": 2.66, "forming_Cl4–H7_Å": 1.37, "bonded": "Mo to 1 Mo and 2 Si; Cl to 1 Si; O to 1 Si"}, "top": {"eV_against_the_top_on_the_structures_mesh": 0.0, "parting_Mo1–Cl4_Å": 3.31, "forming_Cl4–H7_Å": 1.34, "bonded": "Mo to 1 Mo and 2 Si; Cl to 1 Si; O to 1 Si"}, "after": {"eV_against_the_top_on_the_structures_mesh": -0.55, "parting_Mo1–Cl4_Å": 5.35, "forming_Cl4–H7_Å": 1.3, "bonded": "Mo to 1 Mo and 2 Si; Cl to 1 Si; O to 1 Si"}}, "at_the_top": {"bonds_to_the_slab_Å": {"Mo1–Si(s)": [2.51, 3.05], "Mo1–Mo(s)": [3.21], "Cl3–Si(s)": [2.17], "O6–Si(s)": [1.77]}, "own_bonds_Å": {"Mo1–Cl2": 2.37, "Mo1–Cl3": 2.72, "Mo1–Cl5": 2.3, "Mo1–O6": 1.82, "Cl4–H7": 1.34}, "bader_charge_e": -1.37, "bader_charges_e": {"Mo1": 1.51, "Cl2": -0.5, "Cl3": -0.67, "Cl4": -0.33, "Cl5": -0.46, "O6": -1.17, "H7": 0.25}, "work_function_eV": {"the_layer_alone": 4.85, "with_it": 5.44}, "moment_of_the_cell_μB": 0.31, "wavenumbers_cm-1": "62i 52 69 75 83 103 109 119 143 148 163 182 275 287 306 366 438 443 472 650 2199", "to_the_nearest_spectators_Å": ["Cl4–H(l) 2.92", "O6–H(l) 3.10", "Cl2–H(l) 3.10"], "structure_Å": "Mo1 0.00 0.00 1.79; Cl2 -0.83 -2.13 2.40; Cl3 1.43 2.30 1.99; Cl4 -2.01 2.55 2.40; Cl5 -0.27 0.51 4.02; O6 1.65 -0.63 1.33; H7 -2.42 3.17 1.29; Mo(s) 0.08 0.96 -1.28; Si(s) 2.25 -0.17 -0.26; Si(s) -1.60 -0.54 -0.08; Si(s) 1.93 2.28 -0.12; H(l) -4.79 2.44 1.51; H(l) 4.74 -0.52 1.47; H(l) 1.63 -3.77 1.46"}}, "notes": ["Past the top further bonds part, to give MoOCl2* + HCl* + Cl*, so the path doesn't end at the equation's products."], "doubts": ["Some of these results are doubtful; see the notes after them."], "notes_on_the_results": {"doubts": ["MoOCl4* on the clean face moves distant atoms of the slab by up to 0.46 Å, so its energy may include a change of the face itself.", "On PET-MAD 17 of 64 starts of MoOCl4* on the clean face broke up, so it may split as it lands. Its state is only the lowest that stayed whole.", "The top, with the layer, moves an atom of the slab by about 0.85 Å, so it doesn't simply lie on the face as that was cut.", "The clean face's top moves distant atoms of the slab by up to 0.49 Å, so its energy may include a change of the face itself.", "The new bond has already formed in the minimum before this top. DFT didn't follow the way there, so the barrier may be too low."]}, "run_times": ["a search for a fragment's layers with the learned potential PET-MAD (113 atoms): 2,880 s on 16 vCPUs (AMD EPYC).", "anneals by molecular dynamics, and relaxations with a learned potential, and not DFT (93 atoms): 134 s on one shared H100.", "relaxations with a learned potential, and not DFT (93 atoms): 2 s on one shared H100.", "rev-vdW-DF2 relaxation of a slab in our DFT code, 5 runs (93 atoms): 46 to 64 s each on 16 vCPUs (AMD EPYC).", "rev-vdW-DF2 single point on a slab in our DFT code, with a search for lower electronic states, 4 runs (93 to 100 atoms): 22 to 405 s each on 16 vCPUs (AMD EPYC).", "a search for a fragment's poses with the learned potential PET-MAD (90 atoms): 503 s on 16 vCPUs (AMD EPYC).", "a search for a step's saddles with the learned potential PET-MAD, 2 runs (91 to 100 atoms): 2,231 to 4,159 s each on 16 vCPUs (AMD EPYC).", "a search for a fragment's poses among spectators with the learned potential PET-MAD (99 atoms): 670 s on 16 vCPUs (AMD EPYC).", "rev-vdW-DF2 search for a saddle and its ends in our DFT code, with the learned potential PET-MAD choosing the steps (100 atoms): 1,407 s on 16 vCPUs (Intel Xeon).", "r²SCAN+rVV10 single point on a slab in our DFT code, with a search for lower electronic states, 2 runs (93 to 100 atoms): 157 to 605 s each on 16 vCPUs (AMD EPYC, Intel Xeon).", "optB88-vdW single point on a slab in our DFT code, with a search for lower electronic states, 2 runs (93 to 100 atoms): 42 to 163 s each on 16 vCPUs (AMD EPYC).", "RPBE single point on a slab in our DFT code, with a search for lower electronic states, 2 runs (93 to 100 atoms): 32 to 170 s each on 16 vCPUs (AMD EPYC).", "rev-vdW-DF2 force constants of an adsorbate by finite differences in our DFT code, 2 runs (100 atoms): 236 to 328 s each on 16 vCPUs (AMD EPYC, Intel Xeon)."]}